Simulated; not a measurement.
{"formula": "Ta2O5", "space_group": "Pmmn", "property": "thermal expansion", "method": {"name": "the quasi-harmonic approximation to first order (Grüneisen's relation), by finite displacements in r²SCAN", "program": "The DFT code for the forces and stresses, with our own scripts for the phonons and their sums", "known_error": "In our test of r²SCAN on 31 insulators without moments, mostly simple and all bonded in three dimensions, which left out unsettled results, the mean coefficient near 300 K was typically 9% from the measured one, and nine in ten were within 20%."}, "notes": ["Wavevectors q are in the reciprocal axes of the conventional cell.", "The values leave out spin–orbit coupling.", "The remaining notes are on the crystal's structure and ground state.", "The gap in r²SCAN is typically 20 to 30% too narrow, by our tests."], "caution": "Some of these results are doubtful; see the notes after them.", "values": {"mean_linear_expansion_at_300_K_1e-6_per_K": null}, "structure": {"origin_choice": 2, "cell": {"a": 3.837, "b": 13.004, "c": 3.876}, "sites": [["Ta", "4e", 0.25, 0.1041, 0.0299], ["O", "2a", 0.25, 0.25, 0.0062], ["O", "4e", 0.25, 0.1008, 0.5095], ["O", "4e", 0.25, 0.5649, 0.9973]], "relaxed_in": "r²SCAN", "starting_structure": "a calculated one from the Materials Project"}, "ground_state": {"method": "r²SCAN", "program": "dft", "energy_above_hull_meV_per_atom": 14, "magnetic_order": "none"}, "notes_on_the_results": {"notes": ["The expansion isn't settled, since its modes vary too much over the zone: a set of wavevectors and a finer one give mean linear coefficients of −2.2 and −1.3 × 10⁻⁶/K, and differ by up to 6.3 along an axis. The numbers that follow may be far off, and aren't counted as results. The phonons are frozen waves at 6 special wavevectors, in supercells of up to 112 atoms, with the crystal pulled and pushed by up to 0.8%. As a check, a set that samples the zone more coarsely (3 special wavevectors, in supercells of up to 56 atoms) gives a mean coefficient of −2.2 × 10⁻⁶/K and a mean Grüneisen parameter of −0.63, both at 300 K. Along an axis the two sets' coefficients differ by up to 6.3 × 10⁻⁶/K. Both sets were chosen by the learned potential PET-MAD, which gives −1.3 × 10⁻⁶/K for the mean coefficient at 300 K, on a structure that the potential relaxed and DFT didn't.", "At 300 K the mean linear coefficient is −1.3 × 10⁻⁶/K: 3.6 along a, 7.3 along b and −14.9 along c. The mean coefficient is −1.7 at 200 K, −1.1 at 400 K, −0.9 at 500 K, −0.7 at 700 K and −0.6 at 1000 K, and averages −0.8 from 300 to 1000 K. By 1300 K its length along an axis has changed by over 1.7%, beyond which this first-order theory isn't trusted. At face value, and if the crystal stays solid, it gives −0.5 at 1300 K. The modes and the stiffness are kept as at 0 K, so above 300 K a real crystal's coefficient usually rises further than these do. At 100 K these wavevectors give −1.6, which may be far off, since they stand poorly for the lowest modes.", "At 300 K the coefficient is the mean Grüneisen parameter, −0.38, times the heat capacity, 2.28 J/(K cm³), over three times the bulk modulus, 214.7 GPa by Reuss's bound, all at the volume that zero-point motion gives at 0 K. The first two multiply to the thermal pressure coefficient, by which the pressure rises at fixed volume: −0.86 MPa/K. The full quasi-harmonic approximation, which lets the crystal soften as it swells, gives −1.7 × 10⁻⁶/K, which differs by over 15%, and so isn't counted as a result. In our test on alkali halides it was 30 to 60% above measurement in PBEsol, and 10 to 25% in r²SCAN, while the first-order value was within 10% in both. Here the full approximation takes each frequency as a straight line in the strain. In our test on seven cubic crystals, a fifth to a third of its rise over the first-order value came from that simplification.", "The lowest third of the modes, at 140 cm⁻¹ on average and with 51% of their kinetic energy on Ta, have a Grüneisen parameter of −1.57, and add −2.3 × 10⁻⁶/K to the mean coefficient. For the middle third (298 cm⁻¹, 68% on O) those are 0.18 and 0.2, and for the highest (656 cm⁻¹, 97% on O) 1.01 and 0.8. In the coarser set of wavevectors the parameters differ from these by up to 0.40, and the frequencies by up to 5%.", "Modes with a negative Grüneisen parameter, which stiffen as the crystal swells, take 3.4 × 10⁻⁶/K from the mean coefficient, which is more than the rest adds. They lie at 165 cm⁻¹ on average, with 76% of their kinetic energy on O.", "If the cell were held, the thermal pressure would grow by 1.32 along a, 1.47 along b and −4.23 along c, in MPa/K. The compliances that turn that into strain, at the volume of 0 K, are S₁₁ = 3.78, S₂₂ = 4.04, S₃₃ = 3.10, S₁₂ = −1.90, S₁₃ = −0.33 and S₂₃ = −0.91 per TPa.", "Zero-point motion changes the static crystal's volume by +0.21%, and warming to 300 K by a further −0.12%, which makes 13.83 Å³ per atom. That takes the bulk modulus from the static crystal's 217.3 GPa to 215.6. The heat capacity at 300 K is 19.0 J/(K·mol of atoms) at constant volume, and 19.0 at constant pressure.", "The calculated modes' frequencies follow, in cm⁻¹ at the volume of 0 K, with each one's Grüneisen parameter under an even pressure in brackets. At q = (0, 1/2, 1/8), which stands for 12.5% of the zone: 2 × 36 (−3.08), 2 × 86 (3.80), 2 × 94 (−0.35), 2 × 105 (2.29), 2 × 116 (0.98), 2 × 146 (−5.97), 2 × 188 (−3.27), 2 × 189 (−1.40), 2 × 198 (−4.27), 2 × 227 (−2.46), 2 × 252 (−0.58), 2 × 289 (−1.44), 2 × 328 (−0.53), 2 × 353 (−0.59), 2 × 444 (0.25), 2 × 483 (1.11), 2 × 514 (3.15), 2 × 598 (−0.08), 2 × 667 (2.02), 2 × 765 (0.69), 2 × 996 (1.38). At q = (0, 1/2, 3/8), which stands for 12.5% of the zone: 2 × 45 (−4.97), 2 × 97 (0.80), 2 × 99 (0.51), 2 × 133 (−5.74), 2 × 191 (−4.03), 2 × 224 (2.17), 2 × 234 (1.55), 2 × 249 (2.01), 2 × 273 (−0.07), 2 × 277 (−0.40), 2 × 290 (−0.43), 2 × 321 (−0.26), 2 × 355 (1.48), 2 × 409 (−0.14), 2 × 424 (−0.10), 2 × 469 (1.13), 2 × 494 (3.49), 2 × 656 (2.08), 2 × 667 (1.32), 2 × 937 (0.86), 2 × 1011 (1.05). At q = (1/4, 1/2, 1/8), which stands for 25.0% of the zone: 2 × 71 (0.11), 2 × 104 (2.68), 2 × 117 (0.44), 2 × 146 (0.29), 2 × 156 (−2.63), 2 × 167 (−3.20), 2 × 181 (−1.51), 2 × 192 (−2.02), 2 × 203 (−2.15), 2 × 245 (−1.55), 2 × 274 (−0.80), 2 × 320 (−0.17), 2 × 329 (−0.75), 2 × 363 (−0.35), 2 × 388 (0.44), 2 × 461 (1.15), 2 × 578 (0.42), 2 × 591 (0.04), 2 × 659 (2.00), 2 × 834 (1.43), 2 × 944 (1.51). At q = (1/4, 1/2, 3/8), which stands for 25.0% of the zone: 2 × 74 (−0.28), 2 × 126 (−6.16), 2 × 150 (−1.91), 2 × 163 (0.03), 2 × 178 (−1.38), 2 × 193 (−1.77), 2 × 223 (0.48), 2 × 254 (0.99), 2 × 261 (2.41), 2 × 272 (1.26), 2 × 281 (−0.31), 2 × 326 (1.33), 2 × 382 (0.11), 2 × 407 (−0.05), 2 × 427 (0.37), 2 × 447 (1.13), 2 × 586 (2.20), 2 × 662 (0.95), 2 × 668 (2.00), 2 × 948 (0.99), 2 × 998 (1.13). At q = (1/2, 1/2, 1/8), which stands for 12.5% of the zone: 2 × 86 (0.90), 2 × 113 (1.36), 2 × 117 (−0.69), 2 × 156 (−3.13), 2 × 177 (−0.99), 2 × 184 (−3.40), 2 × 194 (−1.13), 2 × 197 (−0.86), 2 × 211 (−1.36), 2 × 300 (−0.08), 2 × 306 (−0.01), 2 × 324 (−0.91), 2 × 366 (0.25), 2 × 373 (−0.04), 2 × 395 (1.20), 2 × 405 (0.71), 2 × 568 (−0.59), 2 × 591 (−0.18), 2 × 681 (2.51), 2 × 858 (1.55), 2 × 925 (1.56). At q = (1/2, 1/2, 3/8), which stands for 12.5% of the zone: 2 × 88 (0.39), 2 × 108 (−9.90), 2 × 130 (−6.80), 4 × 156 (−3.12), 2 × 200 (1.13), 2 × 259 (3.05), 2 × 272 (2.41), 2 × 274 (0.48), 2 × 277 (0.84), 2 × 285 (−0.21), 2 × 371 (1.42), 2 × 378 (1.24), 2 × 397 (0.06), 2 × 428 (0.31), 2 × 428 (0.25), 2 × 644 (1.16), 2 × 654 (1.20), 2 × 665 (2.01), 2 × 956 (1.06), 2 × 987 (1.21).", "In DFT the crystal has no imaginary mode at the wavevectors that were calculated for these numbers, near the volume that zero-point motion gives it. It is stable throughout the zone in the learned potential PET-MAD, on a structure that the potential relaxed and DFT didn't. But in the learned potentials PET-OMAD and PET-OMat, which relax the structure in place of DFT, the crystal gives way to a deformation that keeps its symmetry. None of the distortions that DFT tried, which a separate search in learned potentials chose and which were frozen in with nothing relaxed, lowers its energy by as much as 0.3 meV per atom. If it has a very soft mode after all, so few wavevectors miss what that adds. Left out are defects, melting and other changes of phase, and any anharmonicity beyond the modes' shift with strain.", "A separate calculation of its harmonic spectrum, by frozen waves, found no imaginary mode at its own wavevectors.", "The remaining notes are on the crystal's structure and ground state.", "The crystal lies 14 meV per atom above another structure of this formula, one built by analogy with a form of Nb₂O₅, in space group C2/c."]}, "run_times": {"this_property": ["The learned potential PET-OMAD, relaxation and elastic constants (14 atoms): 10 s on 4 vCPUs (AMD EPYC).", "The learned potential PET-MAD, relaxation, and quasi-harmonic phonons in supercells (14-atom unit cell): 2.8 min on 4 vCPUs (AMD EPYC).", "The learned potential PET-OMat, relaxation and elastic constants (14 atoms): 10 s on 4 vCPUs (AMD EPYC).", "The learned potential PET-MAD, search for soft phonons and shears in small supercells, with nothing relaxed (14-atom unit cell, 8 irreducible q-points): 31 s on 4 vCPUs (AMD EPYC).", "The learned potential PET-OMat, search for soft phonons and shears in small supercells, with nothing relaxed (14-atom unit cell, 8 irreducible q-points): 23 s on 4 vCPUs (AMD EPYC).", "r²SCAN single point, 430 runs: from 11 s (28 atoms, 120 k-points) to 3.0 min (112 atoms, 16 k-points) on 16 vCPUs, summing to 7.3 h.", "r²SCAN single point, 33 runs (14 atoms): from 9 s (112 k-points) to 24 s (196 k-points) on 4 vCPUs (Intel Xeon), summing to 8.1 min.", "Together these used 118 vCPU-hours."]}}